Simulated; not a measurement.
{"title": "Ligand's removal by a reducing agent's fragment, on bare Co(0001): first BF₃ dissociates at its bond to F; and in this step the two parts join again and leave", "sort": "ligand's removal by a reducing agent's fragment", "process": "Steps of this sort occur in the reducing step of a metal's deposition. These molecules and this surface are one of many combinations that were calculated for comparison, and need not be a working process.", "equation": "F* + BF₂* → BF₃", "notation": "A star marks what is bound to the surface.", "surface": "bare Co(0001), carrying the product of BF₃ → BF₂* + F*. Its B atom is bonded to two Co of the face's own", "molecules": ["BF₃, boron trifluoride"], "series": [{"series": "on several surfaces: first BF₃ dissociates at its bond to F; and in this step the two parts join again and leave", "what_changes": "the surface", "here": "bare Co(0001)"}], "method": {"slab": "The slab was cut from the bulk crystal, with 4 atomic layers. The lowest 2 are held at the bulk's places. The cell has r²SCAN+rVV10's own lattice constants. For this record DFT relaxed all but the 32 held atoms of the slab's 68 (Co₆₄BF₃), in a periodic cell of 9.85 by 9.85 Å at 120° (0.84 nm²) that is 22.5 Å high.", "dft": "Plane-wave PAW DFT in our DFT code, with a cutoff of 570 eV (around which the plane waves fade out), a 3×3 mesh of k-points shifted from Γ by 0.5 and 0.5 of a step, Gaussian smearing of 0.2 eV and a dipole correction. Each gas is one molecule in a box, at the same cutoff. Structures were converged on r²SCAN+rVV10's own forces, to 0.03 eV/Å unless a doubt says otherwise, by our optimiser, in which a learned potential only chooses the next point. Each energy is then a single point with a search for lower electronic states, magnetic ones included. That search keeps the metal's magnetic order.", "search": "Paths were searched with the potential PET-MAD (PET-MAD-S 1.6, learned from r²SCAN without spin), with D3(BJ) added. From 1 choice of reacting atoms it relaxed 190 poses with the bonds half made, tried to climb from 2 of them to saddles, and drove the bonds from 20 other starts, and found 21 paths, repeats included. A second learned potential made 119 further searches for saddles. 6 of the lowest paths were then tried in DFT. The record gives one that runs downhill from the gas if there is one, and otherwise the lowest, preferring those without side reactions. Each saddle has a negative curvature in DFT, and was followed down on both sides. A lower path, or another reaction altogether, may exist.", "zero_point_terms": "They are harmonic, from the vibrations of 9 atoms at and around the reacting bonds, with all the others held. Each is for r²SCAN+rVV10's own states, and needn't suit a method whose value is between others.", "warnings": "The optimiser's points go through the program's interface for dynamics, which can warn of a trajectory's energy whenever the search jumps to an unrelated structure. A real change of electronic state at a given structure shows against its single point, and is then listed as a doubt."}, "known_errors": ["This sort of step hasn't been checked against measurements. Where 17 of our saddles' energies from the gas were set against experiments, mostly for small molecules on silicon and metals, r²SCAN+rVV10 was off by 0.38 eV on average (70% of their mean size), and too low in 16. On the same structures the error was 0.30 eV (55%) in rev-vdW-DF2, 0.28 eV (51%) in RPBE.", "In 97 random steps of this kind, searched with one potential, a second search with twice the tries found a path more than 0.1 eV lower, or one with no barrier, in 16, where barriers averaged 0.9 eV. Three slower ones hadn't ended, and neither search can find a mechanism that wasn't among its routes.", "On our structures, mostly of non-metals, VASP's single points repeated 133 of r²SCAN+rVV10's barriers to 0.008 eV on average (1% of their mean size), and 159 reaction energies to 0.012 eV (1%). A finer k-mesh moved such values by under 0.01 eV on average (under 1%), and by 0.17 eV at most.", "Energies are electronic ones, extrapolated to no smearing, with no zero-point, thermal or entropy terms and no spin–orbit coupling. They hold for this slab and coverage, and the slab's size wasn't varied for this case."], "reacting_bonds": {"site_and_mechanism": "from neighbouring sites", "bonds_to_form": ["B65–F66"], "bonds_free_to_break_or_stay": ["B65–Co51", "B65–Co63", "F66–Co49", "F66–Co52", "F66–Co64"]}, "outcome": "One saddle was found on the path.", "values": [{"quantity": "barrier", "definition": "The energy of the saddle less that of the surface before the step.", "eV": {"r²SCAN+rVV10": 0.46, "rev-vdW-DF2": 0.41, "RPBE": 0.4}, "agreement": "The slab's 2 methods with dispersion span 0.05 eV, or 11% of r²SCAN+rVV10's value.", "zero_point_term_to_add_eV": {"r²SCAN+rVV10": -0.02}}, {"quantity": "reverse barrier", "definition": "The energy of the saddle less that of the path's end.", "eV": {"r²SCAN+rVV10": 0.72, "rev-vdW-DF2": 0.86, "RPBE": 0.91}, "agreement": "The slab's 2 methods with dispersion span 0.14 eV, or 19% of r²SCAN+rVV10's value.", "zero_point_term_to_add_eV": {"r²SCAN+rVV10": -0.04}}, {"quantity": "reaction energy", "definition": "The energy of the products apart less that of the surface before the step. It's negative where the step releases energy. The surface after was relaxed from this path's end, and may not be in its lowest form.", "eV": {"r²SCAN+rVV10": -0.03, "rev-vdW-DF2": -0.49, "RPBE": -1.2}, "agreement": "The slab's 2 methods with dispersion agree on the sign, and span 0.46 eV.", "zero_point_term_to_add_eV": {"r²SCAN+rVV10": 0.05}}, {"quantity": "reaction energy before anything leaves", "definition": "The energy of the path's end less that of the surface before the step.", "eV": {"r²SCAN+rVV10": -0.26, "rev-vdW-DF2": -0.46, "RPBE": -0.51}, "zero_point_term_to_add_eV": {"r²SCAN+rVV10": 0.03}}, {"quantity": "desorption energy of what leaves", "definition": "The energy of the products apart less that of the path's end. It includes the surface's relaxation afterwards, and no barrier to it was searched for.", "eV": {"r²SCAN+rVV10": 0.22, "rev-vdW-DF2": -0.03, "RPBE": -0.69}, "agreement": "The slab's 2 methods with dispersion lie on both sides of zero, and span 0.25 eV, or 114% of r²SCAN+rVV10's value. RPBE, without dispersion, has the opposite sign to r²SCAN+rVV10.", "zero_point_term_to_add_eV": {"r²SCAN+rVV10": 0.02}}], "rate_constants": {"about": "log₁₀ of rates in s⁻¹ over one saddle at one site, by harmonic transition-state theory. Each takes its method's energies, and r²SCAN+rVV10's quantum vibrations of the atoms that the zero-point terms cover, with those under 50 cm⁻¹ raised to that. The spread is that of the methods with dispersion. It isn't the whole error, since tunnelling, other paths, anharmonic motion and the other atoms' entropy are left out. None is given where a barrier is too low for the theory, or from a molecule that the method binds by under 3kT. They haven't been checked against measurements, and aren't rates of growth or etching.", "tables": [{"of": "From the surface before the step over the saddle.", "rates": [{"celsius": 100, "log10_per_second": {"r²SCAN+rVV10": 6.6, "rev-vdW-DF2": 7.3, "RPBE": 7.4}, "spread_in_decades": 0.7}, {"celsius": 200, "log10_per_second": {"r²SCAN+rVV10": 7.9, "rev-vdW-DF2": 8.5, "RPBE": 8.5}, "spread_in_decades": 0.6}, {"celsius": 300, "log10_per_second": {"r²SCAN+rVV10": 8.8, "rev-vdW-DF2": 9.2, "RPBE": 9.3}, "spread_in_decades": 0.4}, {"celsius": 400, "log10_per_second": {"r²SCAN+rVV10": 9.4, "rev-vdW-DF2": 9.7, "RPBE": 9.8}, "spread_in_decades": 0.3}]}, {"of": "Backwards from the path's end over the saddle. The molecule can desorb instead, so this doesn't rank gases by how readily they react.", "rates": [{"celsius": 100, "log10_per_second": {"r²SCAN+rVV10": 3.3, "rev-vdW-DF2": null, "RPBE": null}}, {"celsius": 200, "log10_per_second": {"r²SCAN+rVV10": 5.2, "rev-vdW-DF2": null, "RPBE": null}}, {"celsius": 300, "log10_per_second": {"r²SCAN+rVV10": 6.5, "rev-vdW-DF2": null, "RPBE": null}}, {"celsius": 400, "log10_per_second": {"r²SCAN+rVV10": 7.4, "rev-vdW-DF2": null, "RPBE": null}}]}]}, "notes": ["A separate search over sites and conformers found no product of this equation alone that lies more than 0.05 eV below this path's."], "states": {"about": "All of these are r²SCAN+rVV10's, unless a key names another method. An atom's number is its place in the cell, and a bonded neighbour is any atom within about 1.3 times the sum of the covalent radii, which at a saddle can be a mere contact. Energies count from the surface before the step, with any arriving gas far away. An imaginary wavenumber is from DFT's curvature along a direction that the optimiser's model gave, so its size is a lower limit. Stiff vibrations are the harmonic ones above 1300 cm⁻¹, of the atoms around the reacting bonds alone. Atoms' moments are Hirshfeld's. Where a molecule has no bound empty level, its LUMO is a state of its box. A d band's centre is taken from 10 eV below the Fermi level to 5 eV above. The dipole is the whole cell's, and is positive where its positive end is on top.", "in_order": [{"state": "the surface before the step", "is": "a minimum", "energy_eV": 0.0, "lengths_Å": {"B65–F66": 3.4, "B65–Co51": 2.0, "B65–Co63": 2.51, "F66–Co49": 2.03, "F66–Co52": 2.04, "F66–Co64": 2.03}, "bonded_neighbours_Å": {"Co49": "F66 2.03, 9 Co at 2.42 to 2.56", "Co51": "B65 2.00, 9 Co at 2.40 to 2.47", "Co52": "F66 2.04, 9 Co at 2.40 to 2.59", "Co63": "9 Co at 2.40 to 2.52", "Co64": "F66 2.03, 9 Co at 2.41 to 2.59", "B65": "F67 1.33, F68 1.36, Co51 2.00", "F66": "Co49 2.03, Co64 2.03, Co52 2.04"}, "bader_charges_e": {"Co49": 0.2, "Co51": -0.14, "Co52": 0.23, "Co63": 0.14, "Co64": 0.2, "B65": 1.5, "F66": -0.71}, "moments_muB": {"cell": 115.07, "Co49": 1.89, "Co51": 1.44, "Co52": 1.92, "Co63": 1.83, "Co64": 1.89, "B65": -0.06, "F66": 0.11}, "work_function_eV": 5.46, "d_band_centres_from_the_fermi_level_eV": {"Co49": -1.82, "Co51": -1.77, "Co52": -1.84, "Co63": -1.81, "Co64": -1.82}, "cell's_moment_by_method_muB": {"r²SCAN+rVV10": 115.1, "rev-vdW-DF2": 106.4, "RPBE": 107.4}, "dipole_e_Å": -0.14}, {"state": "the path's start", "is": "a minimum", "energy_eV": 0.0, "lengths_Å": {"B65–F66": 3.42, "B65–Co51": 2.01, "B65–Co63": 2.51, "F66–Co49": 2.03, "F66–Co52": 2.04, "F66–Co64": 2.03}}, {"state": "the saddle", "is": "a saddle", "energy_eV": 0.46, "lengths_Å": {"B65–F66": 1.86, "B65–Co51": 2.63, "B65–Co63": 2.48, "F66–Co49": 2.28, "F66–Co52": 2.14, "F66–Co64": 2.13}, "angles_deg": {"Co51–B65–F66": 124, "Co63–B65–F66": 92, "Co49–F66–B65": 133, "Co52–F66–B65": 63, "Co64–F66–B65": 104}, "imaginary_wavenumber_per_cm": 305, "bonded_neighbours_Å": {"Co49": "9 Co at 2.43 to 2.54", "Co51": "9 Co at 2.40 to 2.48", "Co52": "B65 2.12, F66 2.14, 9 Co at 2.40 to 2.57", "Co63": "9 Co at 2.40 to 2.50, B65 2.48", "Co64": "F66 2.13, 9 Co at 2.42 to 2.57", "B65": "F67 1.32, F68 1.35, F66 1.86, Co52 2.12, Co63 2.48", "F66": "B65 1.86, Co64 2.13, Co52 2.14"}, "bader_charges_e": {"Co49": 0.13, "Co51": 0.03, "Co52": 0.07, "Co63": 0.12, "Co64": 0.17, "B65": 1.68, "F66": -0.73}, "moments_muB": {"cell": 115.11, "Co49": 1.88, "Co51": 1.81, "Co52": 1.68, "Co63": 1.82, "Co64": 1.88, "B65": -0.03, "F66": 0.09}, "work_function_eV": 5.45, "dipole_e_Å": -0.13}, {"state": "the path's end", "is": "a minimum", "energy_eV": -0.26, "lengths_Å": {"B65–F66": 1.36, "B65–Co51": 2.54, "B65–Co63": 2.56, "F66–Co49": 3.54, "F66–Co52": 2.38, "F66–Co64": 3.51}, "bonded_neighbours_Å": {"Co49": "9 Co at 2.38 to 2.47", "Co51": "9 Co at 2.42 to 2.49", "Co52": "9 Co at 2.42 to 2.49", "Co63": "9 Co at 2.42 to 2.49", "Co64": "9 Co at 2.37 to 2.49", "B65": "F68 1.36, F67 1.36, F66 1.36", "F66": "B65 1.36"}, "bader_charges_e": {"Co49": -0.01, "Co51": 0.06, "Co52": 0.06, "Co63": 0.06, "Co64": 0.0, "B65": 2.23, "F66": -0.87}, "moments_muB": {"cell": 114.59, "Co49": 1.8, "Co51": 1.78, "Co52": 1.78, "Co63": 1.79, "Co64": 1.81, "B65": -0.06, "F66": -0.01}, "work_function_eV": 5.22, "dipole_e_Å": -0.03}, {"state": "the surface after the step", "is": "a minimum", "bonded_neighbours_Å": {"Co49": "9 Co at 2.39 to 2.46", "Co51": "9 Co at 2.39 to 2.46", "Co52": "9 Co at 2.39 to 2.46", "Co63": "9 Co at 2.39 to 2.46", "Co64": "9 Co at 2.39 to 2.46"}, "bader_charges_e": {"Co49": -0.02, "Co51": -0.02, "Co52": -0.02, "Co63": -0.02, "Co64": -0.02}, "moments_muB": {"cell": 114.56, "Co49": 1.8, "Co51": 1.8, "Co52": 1.8, "Co63": 1.8, "Co64": 1.8}, "work_function_eV": 5.11, "cell's_moment_by_method_muB": {"r²SCAN+rVV10": 114.6, "rev-vdW-DF2": 106.6, "RPBE": 107.5}, "dipole_e_Å": 0.02}, {"state": "the leaving gas", "is": "a molecule of BF₃", "lengths_Å": {"B65–F66": 1.31}, "stiff_vibrations_per_cm": [1461, 1461], "bonded_neighbours_Å": {"B65": "F68 1.31, F67 1.31, F66 1.31", "F66": "B65 1.31"}, "bader_charges_e": {"B65": 2.51, "F66": -0.84}, "homo_lumo_gap_eV": {"r²SCAN+rVV10": 10.2}}]}, "structures": {"about": "Positions in Å of the reacting groups and the atoms that hold them, with the vacuum along +z. The slab is periodic in its plane, so two bonded atoms may be printed a cell apart. The minima and saddles are r²SCAN+rVV10's.", "the path's start": "Co49 -3.70 9.29 12.05; Co51 -1.25 4.97 12.03; Co52 -2.39 7.09 12.09; Co63 -3.71 4.94 12.02; Co64 -4.98 7.10 12.04; B65 -2.02 4.88 13.87; F66 -3.71 7.83 13.45; F67 -1.13 4.78 14.85; F68 -3.31 4.94 14.32", "the saddle": "Co49 -3.69 9.27 12.06; Co51 -1.23 4.99 12.02; Co52 -2.41 7.08 12.04; Co63 -3.70 4.95 12.03; Co64 -4.97 7.10 12.05; B65 -2.64 6.14 13.92; F66 -3.69 7.66 13.66; F67 -1.75 6.54 14.82; F68 -3.58 5.28 14.37", "the path's end": "Co49 -3.70 9.25 11.98; Co51 -1.22 4.97 12.04; Co52 -2.47 7.13 12.04; Co63 -3.71 4.97 12.04; Co64 -4.95 7.12 11.97; B65 -2.45 5.70 14.15; F66 -2.45 7.03 14.42; F67 -1.29 5.04 14.43; F68 -3.59 5.04 14.44"}, "run_times": ["search for the lowest product with the learned potential PET-MAD and D3(BJ), 2 runs (68 atoms): 106 to 264 s each on 16 vCPUs (AMD EPYC).", "first guesses at the step's saddles with the learned potential PET-MAD and D3(BJ), 2 runs (68 atoms): 303 to 350 s each on 16 vCPUs (AMD EPYC).", "relaxations with a learned potential, and not DFT, 2 runs (64 to 68 atoms): 4 to 29 s each on one shared H100.", "checks of the proposed structures with the learned potential PET-MAD and D3(BJ), 3 runs (68 atoms): 23 to 124 s each on 8 vCPUs (AMD EPYC).", "r²SCAN+rVV10 relaxation in our DFT code, with the learned potential PET-OMat choosing the steps, 4 runs (64 atoms): 384 to 665 s each on 16 vCPUs (AMD EPYC, Intel Xeon).", "r²SCAN+rVV10 single point in our DFT code, with a search for lower electronic states, 13 runs (64 to 68 atoms): 273 to 693 s each on 16 vCPUs (AMD EPYC, AMD EPYC 9755, Intel Xeon, Intel Xeon 6975P-C).", "r²SCAN+rVV10 relaxation of a molecule in our DFT code, with the learned potential PET-MAD choosing the steps, 2 runs (4 atoms): 19 to 33 s each on 8 vCPUs (AMD EPYC, Intel Xeon).", "r²SCAN+rVV10 single point of a molecule in our DFT code, with a search for lower electronic states, 2 runs (4 atoms): 19 to 36 s each on 8 vCPUs (AMD EPYC 9755, Intel Xeon).", "r²SCAN+rVV10 relaxation in our DFT code, with the learned potential PET-MAD choosing the steps, 6 runs (68 atoms): 528 to 2,890 s each on 16 vCPUs (AMD EPYC, Intel Xeon).", "search for the step's paths with the learned potential PET-MAD and D3(BJ) (68 atoms): 2,715 s on 16 vCPUs (AMD EPYC).", "searches for saddles and their ends with a learned potential, and not DFT, 3 runs (68 atoms): 2 to 70 s each on one shared H100.", "turning groups about their bonds, with no energies: 3 s on 4 vCPUs (AMD EPYC).", "r²SCAN+rVV10 search for saddles and their ends in our DFT code, with the learned potential PET-MAD choosing the steps (68 atoms): 12,791 s on 16 vCPUs (Intel Xeon).", "rev-vdW-DF2 single point of a molecule in our DFT code, with a search for lower electronic states (4 atoms): 25 s on 8 vCPUs (Intel Xeon).", "RPBE single point of a molecule in our DFT code, with a search for lower electronic states (4 atoms): 14 s on 8 vCPUs (AMD EPYC 9755).", "rev-vdW-DF2 single point in our DFT code, with a search for lower electronic states (68 atoms): 315 s on 16 vCPUs (AMD EPYC 9755).", "RPBE single point in our DFT code, with a search for lower electronic states (68 atoms): 277 s on 16 vCPUs (AMD EPYC 9755).", "rev-vdW-DF2 single points on 3 structures in our DFT code, with a search for lower electronic states (68 atoms): 1,768 s on 16 vCPUs (Intel Xeon).", "RPBE single points on 3 structures in our DFT code, with a search for lower electronic states (68 atoms): 466 s on 16 vCPUs (AMD EPYC).", "r²SCAN+rVV10 force constants by finite differences in our DFT code, 4 runs (64 to 68 atoms): 1,688 to 5,342 s each on 16 vCPUs (AMD EPYC 9755, Intel Xeon, Intel Xeon 6975P-C).", "r²SCAN+rVV10 force constants by finite differences in our DFT code (4 atoms): 101 s on 8 vCPUs (AMD EPYC 9755)."]}